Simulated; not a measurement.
{"formula": "Rb2PdI6", "space_group": "Fm-3m", "property": "Bader charges", "method": {"name": "r²SCAN+rVV10, with Bader's analysis of the density", "program": "our DFT code", "known_error": "In our tests on over 100 crystals, our DFT code's and VASP's mean charges of an element differed by 0.01 e in the median, and by about 0.3 e at most, in perchlorates, where our DFT code's match a calculation with all the electrons."}, "notes": ["A Bader charge is not an oxidation state: in a salt it's usually smaller, and in an alloy it also counts how the atoms share the space.", "Our own script averages the atoms' charges, and gives any maximum of the density on a bond between two like atoms of a non-metal or metalloid to those atoms.", "Electrons between the atoms, as in an electride, count as an atom's unless the density has a maximum there.", "The values leave out spin–orbit coupling."], "caution": "The crystal's structure or ground state is in some doubt; see the notes after the results.", "structure": {"cell": {"a": 11.13}, "sites": [["Rb", "8c", 0.25, 0.25, 0.25], ["Pd", "4a", 0, 0, 0], ["I", "24e", 0.2423, 0, 0]], "relaxed_in": "r²SCAN+rVV10", "starting_structure": "a measured one from the Crystallography Open Database"}, "values": {"mean_charges_e": {"Rb": 0.85, "Pd": 0.3, "I": -0.33}, "mean_basin_volumes_Å3": {"Rb": 29.5, "Pd": 16.2, "I": 44.9}}, "ground_state": {"method": "r²SCAN+rVV10", "program": "our DFT code", "energy_above_hull_meV_per_atom": 0, "magnetic_order": "none"}, "notes_on_the_results": {"notes": ["The remaining notes are on the crystal's structure and ground state.", "The ground state's bands, in r²SCAN+rVV10, touch or overlap only slightly, and that functional can close a real gap.", "Spin–orbit coupling takes the ground state's density of states at the Fermi level from 0.16 to 0.08 per eV per atom."]}, "run_times": {"this_property": ["Our DFT code, r²SCAN+rVV10 single point with Bader charges (9 atoms, 7×7×7 k-mesh): 26 s on 4 vCPUs (AMD EPYC)."]}}